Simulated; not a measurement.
{"formula": "BaPd2Ag10", "space_group": "Fmmm", "property": "relaxed structure and formation energy", "method": {"name": "r²SCAN", "program": "dft", "known_error": "On alloys and other crystals with few anions or none in our tests, it missed measured formation enthalpies by 0.05 eV per atom and volumes by 1.5% on average. Its competing phases and elements may have used any of our builds. Put on one zero, their energies agreed within 0.13 meV per atom in nine of ten, but about one magnetic run in fifty ended in another state."}, "notes": ["A learned potential took the relaxation's first steps, and DFT finished it. No distortion of lower symmetry was looked for, except any that an order of spins or orbitals brings, so the crystal may be unstable against one.", "The hull is built from a list of measured and predicted phases of these elements, in the same method. Most of those were relaxed by a learned potential and then loosely by DFT, which in a few left the potential's cell as it was.", "In our tests the cohesive energies of 22 transition metals missed by 0.4 eV per atom on average, and a compound carries its elements' errors in proportion.", "The states at the Fermi level are averaged over about 0.1 eV.", "A label such as Ag1 counts that element's sites, in the structure's order.", "The formation energy is relative to bcc Ba, fcc Pd (ferromagnetic in r²SCAN, unlike the real metal; the moments lower that metal by about 10 meV per Pd atom) and fcc Ag.", "Our list of phases has no other structure of this formula, so none was compared."], "structure": {"cell": {"a": 5.515, "b": 13.536, "c": 13.404}, "sites": [["Ba", "4a", 0, 0, 0], ["Pd", "8d", 0.25, 0, 0.25], ["Ag", "8e", 0.25, 0.25, 0], ["Ag", "16m", 0, 0.1132, 0.3852], ["Ag", "16m", 0, 0.1742, 0.1796]], "relaxed_in": "r²SCAN", "before_relaxation": {"source": "a calculated one from the Alexandria database", "space_group": "Fmmm", "cell": {"a": 5.57, "b": 13.65, "c": 13.65}, "sites": [["Ba", "4a", 0, 0, 0], ["Pd", "8d", 0.25, 0, 0.25], ["Ag", "8e", 0.25, 0.25, 0], ["Ag", "16m", 0, 0.1125, 0.3854], ["Ag", "16m", 0, 0.1737, 0.1796]]}}, "values": {"formation_energy_eV_per_atom": -0.12, "energy_above_hull_meV_per_atom": 40, "cohesive_energy_eV_per_atom": 3.12, "band_gap_eV": 0.0, "states_at_fermi_level_per_eV_per_atom": 0.33, "unenhanced_sommerfeld_coefficient_mJ_per_K2_per_mol_of_atoms": 0.78, "density_g_per_cm3": 9.49, "volume_Å3_per_atom": 19.24, "magnetic_order": "none", "dimensions_of_bonding": 3, "is_polar": false, "nearest_neighbours_Å": {"Pd–Ag": 2.74, "Ag–Ag": 2.76, "Ba–Ag": 3.37}, "neighbours": {"Ba": "16 Ag (4 at 3.37, 8 at 3.51 and 4 at 3.65 Å) and 4 Pd at 3.62 Å", "Pd": "8 Ag (4 at 2.74 and 4 at 2.89 Å), 2 Pd at 2.76 Å and 2 Ba at 3.62 Å [icosahedron]", "Ag1": "10 Ag (2 at 2.76, 4 at 2.77 and 4 at 2.96 Å) and 2 Ba at 3.65 Å [icosahedron]", "Ag2": "2 Pd at 2.74 Å, 8 Ag at 2.77 to 3.08 Å and 2 Ba at 3.51 Å [distorted icosahedron]", "Ag3": "11 Ag at 2.79 to 3.44 Å, 2 Pd at 2.89 Å and 1 Ba at 3.37 Å"}, "lowest_mixture_of_other_formulas": [{"formula": "Ba3Pd5Ag10", "space_group": "Amm2", "share_of_atoms": 0.462, "formation_energy_eV_per_atom": -0.33, "structure_is_from": "our own calculations"}, {"formula": "Ag", "share_of_atoms": 0.333}, {"formula": "PdAg7", "space_group": "Fm-3m", "share_of_atoms": 0.205, "formation_energy_eV_per_atom": -0.039, "structure_is_from": "Alexandria"}], "energy_above_that_mixture_meV_per_atom": 40}, "notes_on_the_results": {"notes": ["No lower state came from starting with parallel or opposed spins."]}, "run_times": {"relaxation_and_ground_state": ["The learned potential PET-MAD, first guess at the structure, which DFT may not use (13 atoms): 25 s on 4 vCPUs (AMD EPYC).", "r²SCAN single point, 3 runs (13 atoms): from 25 s (32 k-points, spin-polarised) to 27 s (192 k-points, light settings) on 4 vCPUs (Intel Xeon), summing to 79 s.", "r²SCAN single point, 9 runs: from 8 s (13 atoms, 160 k-points, spin-polarised, light settings) to 68 s (26 atoms, 96 k-points, spin-polarised, light settings) on 16 vCPUs, summing to 3.8 min.", "r²SCAN relaxation (13 atoms, 160 k-points, 4 steps): 8 s on 16 vCPUs (AMD EPYC).", "r²SCAN single point with band energies (13 atoms, 160 k-points, bands at 160 k-points): 13 s on 16 vCPUs (AMD EPYC).", "Together these used 74 vCPU-minutes."]}}